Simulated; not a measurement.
{"formula": "Hf6FeBi2", "space_group": "P-62m", "property": "relaxed structure and formation energy", "method": {"name": "r²SCAN", "program": "our DFT code", "known_error": "On magnetic metals in our tests, it missed measured formation enthalpies by 0.08 eV per atom and volumes by 2% on average. Its competing phases and elements may have used any of our builds. Put on one zero, their energies agreed within 0.13 meV per atom in nine of ten, but about one magnetic run in fifty ended in another state."}, "notes": ["A learned potential took the relaxation's first steps, and DFT finished it. No distortion of lower symmetry was looked for, except any that an order of spins or orbitals brings, so the crystal may be unstable against one.", "The values with spin–orbit coupling rest on a further run, with no atom moved and the spins started along c. All the others leave it out. In our tests on six compounds, our DFT code and VASP differed by 0.01 eV per atom on average in the coupling's effect on the formation energy.", "The hull is built from a list of measured and predicted phases of these elements, in the same method. Most of those were relaxed by a learned potential and then loosely by DFT, which in a few left the potential's cell as it was.", "In our tests the cohesive energies of 22 transition metals missed by 0.4 eV per atom on average, and a compound carries its elements' errors in proportion.", "Without spin–orbit coupling, which lowers free atoms of Tl, Pb, Bi and Po, the cohesive energy is too high.", "The states at the Fermi level are averaged over about 0.1 eV.", "A label such as Hf1 counts that element's sites, in the structure's order.", "Our list of phases has no other structure of this formula, so none was compared.", "r²SCAN puts the magnetic metals Cr, Fe and Co too low in energy beside many of their compounds, so one that has been made can seem unstable, most of all where that element is among its competing phases. In our tests, the formation energies of CoSb, Co₂P, Zr₂Co, HfCo₂, FeGe, FeSi and Cr₃Si lay about 0.1 to 0.2 eV per atom above measured ones, but those of Pt's alloys with Cr or Fe (CrPt₃, FePt, FePt₃ and Fe₃Pt) lay about as far below.", "r²SCAN can give a metal moments that are too large, or that the real one lacks, and can choose the wrong order."], "caution": "Some of these results are doubtful; see the notes after them.", "structure": {"cell": {"a": 7.809, "c": 3.653}, "sites": [["Hf", "3f", 0.3872, 0, 0], ["Hf", "3g", 0.7642, 0, 0.5], ["Fe", "1a", 0, 0, 0], ["Bi", "2d", "1/3", "2/3", 0.5]], "relaxed_in": "r²SCAN", "before_relaxation": {"source": "a calculated one from the Open Quantum Materials Database", "space_group": "P-62m", "cell": {"a": 7.865, "c": 3.62}, "sites": [["Hf", "3f", 0.3821, 0, 0], ["Hf", "3g", 0.7659, 0, 0.5], ["Fe", "1a", 0, 0, 0], ["Bi", "2d", "1/3", "2/3", 0.5]]}}, "values": {"formation_energy_eV_per_atom": -0.204, "energy_above_hull_meV_per_atom": 14, "cohesive_energy_eV_per_atom": 5.47, "band_gap_eV": 0.0, "states_at_fermi_level_per_eV_per_atom": 0.59, "unenhanced_sommerfeld_coefficient_mJ_per_K2_per_mol_of_atoms": 1.38, "density_g_per_cm3": 13.3, "volume_Å3_per_atom": 21.43, "magnetic_order": "antiferromagnetic", "kind_of_order_is_decided_in_this_method": false, "net_moment_μB_per_formula_unit": 0.0, "formation_energy_with_spin_orbit_eV_per_atom": -0.188, "band_gap_with_spin_orbit_eV": 0.0, "states_at_fermi_level_with_spin_orbit_per_eV_per_atom": 0.6, "dimensions_of_bonding": 3, "is_polar": false, "nearest_neighbours_Å": {"Hf–Fe": 2.59, "Hf–Bi": 3.03}, "neighbours": {"Hf1": "1 Fe at 3.02 Å, 4 Bi at 3.03 Å and 8 Hf (4 at 3.21, 2 at 3.46 and 2 at 3.65 Å)", "Hf2": "2 Fe at 2.59 Å (90° apart), 2 Bi at 3.06 Å and 10 Hf at 3.19 to 3.65 Å", "Fe": "9 Hf (6 at 2.59 and 3 at 3.02 Å)", "Bi": "9 Hf (6 at 3.03 and 3 at 3.06 Å)"}, "shortest_distances_of_other_pairs_Å": {"Fe–Fe": 3.65, "Bi–Bi": 3.65}, "lowest_mixture_of_other_formulas": [{"formula": "Hf4FeBi2", "space_group": "I4/mcm", "share_of_atoms": 0.778, "formation_energy_eV_per_atom": -0.28, "structure_is_by_analogy": true}, {"formula": "Hf", "share_of_atoms": 0.222}], "energy_above_that_mixture_meV_per_atom": 14}, "repeats": [{"of": "relaxation and ground state", "report": ["VASP relaxed Hf₆FeBi₂ again in r²SCAN, from our DFT code's structure but with its own starting spins, with VASP's own PAW files and energies of the elements. Our DFT code's values are in brackets.", "It has space group P-62m, with a = 7.803 Å (7.809 Å), c = 3.639 Å (3.653 Å), and no atom shifted by more than 0.004 Å within the cell.", "Formation energy: −0.211 eV per atom (−0.204).", "Volume: 21.32 Å³ per atom (21.43).", "Gap: 0.00 eV (0.00).", "Net moment: 1.34 μB per formula unit (0.00).", "Largest site moment: 1.63 μB (1.73).", "Magnetism: undecided, since the lowest states are too close to rank with confidence. One has opposed spins and no net moment, and the results here are for another, which is ferromagnetic, with a net moment of 1.34 μB per formula unit (μ₀M = 0.082 T). The moments within atomic spheres, whose radii are about 0.4 of each atom's shortest bond and so grow with it, are Hf2 −0.05 and −0.08; Fe 1.63 μB.", "This is the lowest state found from 11 collinear starts. On the structure to which parallel spins first relaxed, rougher runs with fewer k-points give the states these energies in meV per Fe, by the share of Fe–Fe pairs that are opposed: parallel, 0; half at 3.65 Å and none at 7.79 Å, +5.8; none at 3.65 Å and 2/3 at 7.79 Å, +11.8; half at 3.65 Å and 2/3 at 7.79 Å, +24; all at 3.65 Å and 2/3 at 7.79 Å, +61. With each relaxed and with the full k-points, the best other state (none at 3.65 Å and 2/3 at 7.79 Å) lies 0.2 meV per Fe higher. The list leaves out further states, from +64 up.", "Parallel spins gain 9.6 meV per Fe by a distortion that changes the crystal's symmetry, to which an opposed order led, and the comparison allows for that.", "That distortion strains the crystal by up to 0.5% and shifts atoms by up to 0.08 Å, which is averaged out in the structure above."], "run_times": {"this_calculation": ["The learned potential PET-OMat, finite-difference Hessian to precondition DFT's relaxation, 5 runs: from 9 s (9 atoms) to 12 s (18 atoms) on 4 vCPUs (AMD EPYC), summing to 53 s."]}}], "notes_on_the_results": {"notes": ["The formation energy is relative to hcp Hf, ferromagnetic bcc Fe and rhombohedral Bi.", "The relaxed crystal is itself among the listed phases, one built by analogy with a form of Hf₆NiBi₂.", "The magnetic order is undecided, since the lowest states are too close to rank with confidence.", "In its magnetic order, a distortion strains the crystal by up to 0.2% and shifts atoms by up to 0.04 Å, which is averaged out in the structure that is given."]}, "run_times": {"relaxation_and_ground_state": ["The learned potential PET-OMat, first guess at the structure, which DFT may not use (9 atoms): 12 s on 4 vCPUs (AMD EPYC).", "Our DFT code, r²SCAN single point, 11 runs (9 atoms): from 30 s (275 k-points, light settings) to 1.7 min (576 k-points, spin-polarised, light settings) on 4 vCPUs (Intel Xeon), summing to 12 min.", "Our DFT code, r²SCAN single point, 12 runs (spin-polarised): from 30 s (18 atoms, 150 k-points, light settings) to 6.8 min (36 atoms, 144 k-points, light settings) on 16 vCPUs, summing to 26 min.", "Our DFT code, r²SCAN relaxation, 5 runs (spin-polarised): from 19 s (9 atoms, 250 k-points, 6 steps) to 3.5 min (18 atoms, 336 k-points, 5 steps) on 16 vCPUs, summing to 9.3 min.", "Our DFT code, r²SCAN single point with band energies (18 atoms, 336 k-points, bands at 128 k-points, spin-polarised): 4.0 min on 16 vCPUs (Intel Xeon).", "Our DFT code, r²SCAN single point with density of states (18 atoms, 64 k-points, 512-point k-mesh for the density of states, spin-polarised): 1.8 min on 16 vCPUs (Intel Xeon).", "Our DFT code, r²SCAN+SOC single point with density of states (18 atoms, 64 k-points, 512-point k-mesh for the density of states): 4.8 min on 16 vCPUs (Intel Xeon).", "Together these used 13 vCPU-hours."]}}